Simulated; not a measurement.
{"formula": "RbNa5P2", "space_group": "Immm", "property": "band gap", "method": {"name": "HSE06, without phonons or spin–orbit coupling, but for the values that name the coupling", "program": "dft", "known_error": "In our tests on 27 semiconductors to which it gave under 1 eV, HSE06 missed the measured gap by 0.2 eV on average."}, "structure": {"cell": {"a": 4.864, "b": 8.689, "c": 11.214}, "sites": [["Rb", "2a", 0, 0, 0], ["Na", "2d", 0.5, 0, 0.5], ["Na", "8l", 0, 0.1765, 0.3025], ["P", "4j", 0.5, 0, 0.2557]], "relaxed_in": "r²SCAN+rVV10", "starting_structure": "a calculated one from the Alexandria database"}, "values": {"band_gap_eV": 0.52, "gap_type": "direct", "valence_top_at": "Γ", "conduction_bottom_at": "Γ", "least_direct_gap_eV": 0.52, "band_gap_with_spin_orbit_eV": 0.51}, "ground_state": {"method": "r²SCAN+rVV10", "program": "dft", "energy_above_hull_meV_per_atom": 43, "band_gap_eV": 0.29, "magnetic_order": "none"}, "notes_on_the_results": {"notes": ["The gap with spin–orbit coupling is HSE06's, less the 0.01 eV that the coupling takes from the gap in r²SCAN on this structure."]}, "run_times": {"this_property": ["HSE06 single point with band energies, 2 runs (8 atoms, 81 k-points): 10 s (bands at 4 k-points) and 24 s (bands at 5 k-points) on 16 vCPUs.", "r²SCAN single point, 2 runs (8 atoms): 6 s (45 k-points) and 10 s (192 k-points) on 4 vCPUs (Intel Xeon).", "r²SCAN single point with band energies (8 atoms, 135 k-points, bands at 116 k-points): 6 s on 16 vCPUs (Intel Xeon).", "r²SCAN single point with band energies (8 atoms, 135 k-points, bands at 4 k-points): 6 s on 4 vCPUs (Intel Xeon).", "r²SCAN+SOC single point with band energies (8 atoms, 72 k-points, with a search for the band edges over many further k-points): 6 s on 16 vCPUs (Intel Xeon).", "Together these used 14 vCPU-minutes.", "Of these, the runs added for a study of the band edges with spin–orbit coupling (methods run: r²SCAN, r²SCAN+SOC) used 4.7 vCPU-minutes.", "A calculation may also rest on runs that weren't added for it."]}}